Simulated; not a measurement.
{"formula": "Au2Zn", "space_group": "I4/mmm", "property": "Mössbauer parameters", "of": {"nucleus": "197Au"}, "method": {"name": "r²SCAN", "program": "dft", "known_error": "Those of linear gold(I) were 11 to 38% too small, and those of square-planar gold(III) up to 1.9 mm/s off, most of all where the measured one is near zero."}, "notes": ["Spin–orbit coupling is left out, which can move the gradients at and beside Au. In our tests it moved some heavy elements' by next to nothing, and Bi's in Bi₂Se₃ by over half."], "structure": {"cell": {"a": 3.013, "c": 10.744}, "sites": [["Au", "4e", 0, 0, 0.3458], ["Zn", "2a", 0, 0, 0]], "relaxed_in": "r²SCAN", "starting_structure": "a calculated one, made by putting other elements into a structure from the Materials Project or the Crystallography Open Database and relaxing it with the learned potential PET-OMat"}, "values": {"sites": {"Au": {"isomer_shift_mm_per_s": null, "quadrupole_splitting_mm_per_s": 0.35, "Vzz_1e21_V_per_m2": 3.28, "asymmetry": 0, "Vzz_axis": "along c"}}}, "ground_state": {"method": "r²SCAN", "program": "dft", "energy_above_hull_meV_per_atom": 7, "magnetic_order": "none"}, "notes_on_the_results": {"notes": ["The parameters are for atoms at rest. Velocities are for the γ ray of 77.3 keV. The splitting has the sign of eQVzz, for the ground level's tabulated quadrupole moment Q of +547 mb (Stone, IAEA, INDC(NDS)-0833, 2021).", "At Au the isomer shift comes out as +0.82 mm/s.", "By Löwdin's projections in the DFT code, Au's d orbitals hold 9.79 electrons, and dxy + dx²−y² − (dxz + dyz)/2 − dz² is 0.00, with z along the axis of Vzz. These counts move charge from anions to cations, so they compare only between sites with like neighbours, and to about 0.03 electron. A positive imbalance makes Vzz more positive, but uneven p orbitals, which aren't counted, often outweigh it.", "The isomer shift is against a source in Pt, from the density at the nucleus by a straight line that is fitted to the measured shifts of 12 sites. It misses those by nearly a fifth of their range, so the shift isn't given as a value."]}, "run_times": {"this_property": ["r²SCAN single point with electric field gradients (3 atoms, 21,600 k-points): 2.3 min on 4 vCPUs (Intel Xeon).", "r²SCAN single point with electric field gradients on a coarser k-mesh as a check (3 atoms, 8,000 k-points): 20 s on 4 vCPUs (Intel Xeon).", "r²SCAN single point (3 atoms, 4,608 k-points): 16 s on 4 vCPUs (AMD EPYC).", "Together these used 12 vCPU-minutes."]}}